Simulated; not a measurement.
{"formula": "Mn3As", "space_group": "I4/mmm", "property": "Bader charges", "method": {"name": "r²SCAN, with Bader's analysis of the density", "program": "our DFT code", "known_error": "In our tests on over 100 crystals, our DFT code's and VASP's mean charges of an element differed by 0.01 e in the median, and by about 0.3 e at most, in perchlorates, where our DFT code's match a calculation with all the electrons."}, "notes": ["Sites are numbered by element in the order of the structure's list, and are given only where an element's atoms differ by 0.05 e or more.", "A Bader charge is not an oxidation state: in a salt it's usually smaller, and in an alloy it also counts how the atoms share the space.", "Our own script averages the atoms' charges, and gives any maximum of the density on a bond between two like atoms of a non-metal or metalloid to those atoms.", "Electrons between the atoms, as in an electride, count as an atom's unless the density has a maximum there.", "The remaining notes are on the crystal's structure and ground state.", "r²SCAN can give a metal moments that are too large, or that the real one lacks, and can choose the wrong order.", "r²SCAN's large moments on Mn made several metals' volumes over 5% too large in our tests."], "structure": {"cell": {"a": 3.778, "c": 7.87}, "sites": [["Mn", "2a", 0, 0, 0], ["Mn", "4d", 0, 0.5, 0.25], ["As", "2b", 0, 0, 0.5]], "relaxed_in": "r²SCAN", "starting_structure": "a calculated one from the Alexandria database"}, "values": {"mean_charges_e": {"Mn": 0.35, "As": -1.05}, "charges_of_unlike_sites_e": {"Mn1": 0.46, "Mn2": 0.29}, "mean_basin_volumes_Å3": {"Mn": 12.4, "As": 19.1}}, "ground_state": {"method": "r²SCAN", "program": "our DFT code", "energy_above_hull_meV_per_atom": 122, "magnetic_order": "ferrimagnetic"}, "notes_on_the_results": {"notes": ["The remaining notes are on the crystal's structure and ground state.", "The crystal's relaxation began in space group Fm-3m with 4 atoms in the primitive cell, and didn't keep that symmetry.", "The crystal lies 122 meV per atom above another structure of this formula, one from the Materials Project in space group Cmcm."]}, "run_times": {"this_property": ["Our DFT code, r²SCAN single point with Bader charges (4 atoms, 1,600 k-points, spin-polarised): 48 s on 4 vCPUs (Intel Xeon)."]}}